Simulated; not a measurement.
{"formula": "SrRuIrGe2", "space_group": "I-4m2", "property": "optical response and colour of a metal", "method": {"name": "r²SCAN", "program": "dft", "known_error": "In our tests on 21 metals, its reflectance near 633 nm missed the measured one by 4 percentage points in the median, but by 19 to 28 in copper, TiN and AuAl₂, and in an earlier test by 38 in VN."}, "notes": ["The spectrum is that of independent particles, without local fields or spin–orbit coupling. The free electrons' damping isn't calculated, but taken as 0.1 eV. The transitions between bands are smeared by 0.1 eV, and their lifetimes, which would smooth peaks and dips, are left out.", "A reflectance is a flat surface's at normal incidence, and the colour is that of its mirror reflection in daylight. They and ε are means over polarisations. The film is free-standing and has that mean ε, and the sunlight is AM1.5G. The sphere is far smaller than the wavelength, and a value for a range is a mean over photon energy. The dip is the lowest clear local minimum from 390 to 750 nm, and its place is only rough.", "The lowest plasmon is taken as the first energy at which ε₁ rises through zero with an ε₂ under 2, or under 5 if that zero is sharp. The strongest peak of energy loss can lie far higher. Over 8 eV ε₁ often grazes zero, so the plasmon can be many eV wide, and another zero could have counted. Its energy hasn't been tested against measurement."], "values": {"unscreened_plasma_energy_of_free_electrons_eV": 3.71, "least_unscreened_plasma_energy_over_polarisations_eV": 3.21, "polarisation_of_plasmon_and_onset": "along c", "lowest_plasmon_eV": 14.41, "interband_onset_eV": null, "reflectance_percent": {"450 nm": 40, "550 nm": 41, "633 nm": 45, "650 nm": 45}, "permittivity_at_633_nm": {"ε1": 4.5, "ε2": 15}, "dip_in_reflectance": {"wavelength_nm": 510, "reflectance_percent": 38}, "interband_ε2": {"0.5 eV": 19, "0.75 eV": 10, "1 eV": 12, "1.25 eV": 16, "1.5 eV": 17, "2 eV": 15, "3 eV": 12, "5 eV": 6.4}, "colour_CIELAB": {"L*": 71, "a*": 4, "b*": 3, "C*": 5}, "sunlight_absorbed_by_an_opaque_piece_percent": 54, "daylight_through_a_10_nm_film_percent": 34, "width_of_hyperbolic_range_eV": 0.0, "absorption_of_a_small_sphere_in_water_um2_per_um3": {"400 to 700 nm": 15, "700 to 1350 nm": 7.1}, "mean_interband_ε2_from_800_to_2500_nm": 14}, "structure": {"cell": {"a": 4.26, "c": 10.531}, "sites": [["Sr", "2a", 0, 0, 0], ["Ru", "2c", 0, 0.5, 0.25], ["Ir", "2d", 0, 0.5, 0.75], ["Ge", "4e", 0, 0, 0.3635]], "relaxed_in": "r²SCAN", "starting_structure": "a calculated one from the Alexandria database"}, "ground_state": {"method": "r²SCAN", "program": "dft", "energy_above_hull_meV_per_atom": 0, "magnetic_order": "none"}, "notes_on_the_results": {"notes": ["The free electrons' plasma energy is 3.71 eV (3.2 across c and 4.5 along c). The plasmon is given for light polarised along c, where the crystal conducts best. That polarisation's ε₁ first rises through zero at 1.13 eV, but with an ε₂ of 12 that is too damped to count as a plasmon. The lowest zero that is sharp, or has little loss, is the plasmon at 14.41 eV.", "Up to 8 eV, the mean ε₂ of the transitions between bands has a local peak of 17 at 1.4 eV. For light polarised along c, the ε₂ of the transitions between bands is already over 1 at 0.3 eV, the lowest energy that is looked at, so no onset is given. A clear window, in which it stays under 1 just above the plasmon, is looked for only where the plasmon lies under 5 eV.", "At 633 nm, depending on the polarisation, it reflects 47% across c and 40% along c, a contrast of 7 points.", "The absorption of a small sphere of it in water has no strong, clear peak between 0.5 and 5 eV, but rises to 60 μm² per μm³ by 5 eV. The sphere's plasmon needs ε₁ near −3.5 and a small ε₂.", "From 3.71 eV to 5.42 eV, ε₁ is negative for one polarisation and positive for another, and that is the widest of several such stretches. But to count as hyperbolic it has to be larger in size than ε₂ in both, and no such range is 0.05 eV wide. Within that stretch it comes nearest at 4.68 eV, where ε is −1.6 + 7.2i across c and 4.3 + 7.3i along c."]}, "run_times": {"this_property": ["r²SCAN single point with independent-particle optics (5 atoms, 600 k-points, 44 empty bands): 2.8 min on 4 vCPUs (AMD EPYC)."]}}